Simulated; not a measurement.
{"step": "SiH* → H* + Si*", "face": "Ni(111)", "about": "Part of a network of reactions for the thermal atomic layer deposition of Ni on itself. The slab was cut from the crystal at rev-vdW-DF2's lattice (a = 3.497 Å), and is 6.1 Å thick, with its lowest 50% of atoms held. It's a magnet in rev-vdW-DF2, with up to 0.7 μB on an atom, and the learned potentials that proposed its structures take no spin. In rev-vdW-DF2's tests of this slab with Cl, CO and an adatom, a finer k-mesh than the energies' moved an energy of adsorption by up to 0.01 eV (0.8%), a wider cell (where the site was the same) by 0.007 eV (0.4%), and more held layers by 0.01 eV (0.6%), where the percentages are of those energies' mean size. r²SCAN+rVV10 makes the clean slab a stronger magnet than rev-vdW-DF2 does (0.81 μB an atom against 0.65), and can stand apart on it: counted from CH₄ and H₂, it puts a C atom 0.48 eV higher, against at most 0.13 on the pure metals without spin.", "method": "Plane-wave PAW DFT in our DFT code. rev-vdW-DF2 made the structures and vibrations, from starts that learned potentials proposed, and r²SCAN+rVV10, optB88-vdW and RPBE are single points on those structures. optB88-vdW is close kin to rev-vdW-DF2, so their agreement shows little, and RPBE has no dispersion, so it binds large fragments too weakly. A star marks what is adsorbed. Each fragment is alone in its cell on a clean face, where a film that grows is crowded and rough. Energies are electronic, with no zero-point energy unless they say so. The slab is Ni64, with its lowest 32 atoms held, in a cell of 0.85 nm² by 22.5 Å, with a dipole correction. Its k-mesh is 2×2 shifted for structures and 3×3 shifted for energies, which are extrapolated from a Gaussian smearing of 0.2 eV. Each energy had a search for lower electronic states. rev-vdW-DF2's also tested for a magnet, and the other methods have spin only where it found one. Wavenumbers are with the slab held still, so by the reduced mass the stretch of a bond to one of its atoms is too low, by up to about half where that atom is much the lighter. Reactants and products are each at their lowest found, and apart, from runs that aren't among those timed here. Atoms count as bonded within 1.22 times the sum of their covalent radii plus 0.1 Å, and hollows of different stacking aren't told apart.", "search": "The learned potential PET-MAD began 18 scans and 40 guesses with the bonds half made, and refined the lowest, which it also tried at 24 other places. Another learned potential climbed from 32 copies of the lowest tops. DFT tried 2 of the lowest paths, and a lower one may exist. Moves between sites and conformers are taken to be faster than the step. One calculator jumped between all these structures, which is the likely cause of any warning on its trajectory's energy.", "known_errors": ["Against 15 barriers of small molecules on Ru, Rh, Ir and NiAl, derived from measurements (three are those of functionals that match molecular beams, one of them RPBE), the mean absolute error was 0.41 eV (46% of the mean size) in rev-vdW-DF2, 0.50 (55%) in r²SCAN+rVV10, 0.35 (39%) in optB88-vdW and 0.16 (18%) in RPBE. On average rev-vdW-DF2 put the 7 from the gas 0.56 eV (77%) too low, the 5 splittings on the surface 0.29 eV (31%) too low and the 3 recombinations 0.28 eV (22%) too high. In rev-vdW-DF2, 29 differences between them of over 0.2 eV (0.87 on average) were 58% off, and 86% had the right sign. So rev-vdW-DF2 missed our pass mark (0.2 eV and 25%, with differences under 50% off and 85% right in sign). RPBE met it. Trends between faces are barely tested. No measured case had a halogen, a precursor or a large ligand, or was on Mo or a silicide.", "A random 162 steps were searched again on PET-MAD alone, about three times as hard and from another seed. In rev-vdW-DF2 its top was over 0.1 eV lower (about 14% of a typical barrier) in 24, and that much higher in 11. Only 10 of the lower ones were converged saddles that lead to the products, and those were at most 0.5 eV lower.", "As a test of the program alone, VASP made r²SCAN+rVV10 single points on the same structures for 1099 steps of smaller fragments without spin. Its barriers differed from our DFT code's by a mean 0.004 eV (0.6% of their mean size), and by at most 0.03."], "outcome": "The top is a saddle that was converged on DFT's forces, with a negative curvature along its mode. DFT relaxations from its two sides gave the structures before and after it. Those could stop at 0.05 eV/Å, so either may be a shelf and no true minimum. The saddle's mode hardly changes the reacting Si–H distance, so it's mainly another motion, such as a turn, a slide or an approach to the slab.", "top_above_the_reactants_eV": {"rev-vdW-DF2": 0.58, "r²SCAN+rVV10": 0.59, "optB88-vdW": 0.59, "RPBE": 0.62, "range": "0.04 eV, 7% of their mean size (0.01 eV without RPBE)"}, "reaction_energy_eV": {"rev-vdW-DF2": -0.17, "r²SCAN+rVV10": -0.13, "optB88-vdW": -0.14, "RPBE": -0.06, "range": "0.11 eV, 88% of their mean size (0.04 eV without RPBE)", "signs": "agree"}, "rates": {"about": "By transition-state theory, at kT/h over the highest in free energy of the top and the two sides, with no tunnelling, diffusion or count of equivalent paths. Where two fragments meet, a constant is per site, and is to be multiplied by both coverages. The adsorbate's atoms vibrate harmonically on a rigid slab, with imaginary modes and those under 50 cm⁻¹ raised to that, which understates the entropy of what is loosely bound.", "°C": [200, 300, 400], "forward": {"rev-vdW-DF2_zero_point_change_to_the_top_eV": -0.05, "rev-vdW-DF2_prefactor_over_the_top_at_300_°C_per_s": "9.8e+12", "log10_rate_constant_per_s": {"rev-vdW-DF2": [7.3, 8.3, 9.0], "r²SCAN+rVV10": [7.1, 8.2, 9.0], "optB88-vdW": [7.2, 8.3, 9.0], "RPBE": [6.9, 8.0, 8.8], "range": [0.4, 0.3, 0.2], "range_without_RPBE": [0.2, 0.1, 0.0]}}, "backward": {"rev-vdW-DF2_zero_point_change_to_the_top_eV": -0.03, "rev-vdW-DF2_prefactor_over_the_top_at_300_°C_per_s": "1.3e+13", "log10_rate_constant_per_s": {"rev-vdW-DF2": [5.3, 6.7, 7.7], "r²SCAN+rVV10": [5.7, 7.0, 8.0], "optB88-vdW": [5.6, 7.0, 8.0], "RPBE": [6.1, 7.4, 8.3], "range": [0.8, 0.7, 0.6], "range_without_RPBE": [0.4, 0.3, 0.3]}}}, "in_rev-vdW-DF2": {"apart": {"SiH*": "Si to 3 Ni", "H*": "H to 3 Ni", "Si*": "Si to 3 Ni"}, "along_the_path": {"before": {"eV_against_the_top_on_the_structures_mesh": -0.57, "parting_Si1–H2_Å": 1.5, "bonded": "Si to 3 Ni"}, "top": {"eV_against_the_top_on_the_structures_mesh": 0.0, "parting_Si1–H2_Å": 1.54, "bonded": "Si to 3 Ni"}, "after": {"eV_against_the_top_on_the_structures_mesh": -0.75, "parting_Si1–H2_Å": 3.11, "bonded": "Si to 3 Ni; H to 3 Ni"}}, "at_the_top": {"bonds_to_the_slab_Å": {"Si1–Ni(s)": [2.2, 2.2, 2.28]}, "own_bonds_Å": {"Si1–H2": 1.54}, "bader_charge_e": 0.4, "bader_charges_e": {"Si1": 0.94, "H2": -0.55}, "work_function_eV": {"clean": 5.33, "with_it": 5.12}, "d_band_centre_of_the_bonded_atoms_when_clean_eV": -1.46, "moment_of_the_cell_μB": {"clean": 41.45, "with_it": 40.37}, "largest_move_of_a_slab_atom_Å": 0.08, "wavenumbers_cm-1": "628i 173 196 321 414 1872", "structure_Å": "Si1 0.00 0.00 1.69; H2 1.24 -0.71 2.28; Ni(s) -1.21 -0.79 0.03; Ni(s) 1.37 -0.79 0.04; Ni(s) 0.08 1.44 0.03"}}, "run_times": ["a search for a fragment's poses with the learned potential PET-MAD (66 atoms): 96 s on 16 vCPUs (AMD EPYC).", "a search for a step's saddles with the learned potential PET-MAD (66 atoms): 880 s on 16 vCPUs (AMD EPYC).", "rev-vdW-DF2 search for a saddle and its ends in our DFT code, with the learned potential PET-MAD choosing the steps (66 atoms): 828 s on 16 vCPUs (AMD EPYC).", "rev-vdW-DF2 relaxation of a slab in our DFT code (64 atoms): 78 s on 16 vCPUs (AMD EPYC).", "rev-vdW-DF2 single point on a slab in our DFT code, with a search for lower electronic states, 3 runs (64 to 66 atoms): 145 to 168 s each on 16 vCPUs (AMD EPYC, Intel Xeon).", "r²SCAN+rVV10 single point on a slab in our DFT code, with a search for lower electronic states, 2 runs (64 to 66 atoms): 512 to 550 s each on 16 vCPUs (AMD EPYC, Intel Xeon).", "optB88-vdW single point on a slab in our DFT code, with a search for lower electronic states, 2 runs (64 to 66 atoms): 158 to 203 s each on 16 vCPUs (AMD EPYC, Intel Xeon).", "RPBE single point on a slab in our DFT code, with a search for lower electronic states, 2 runs (64 to 66 atoms): 316 to 347 s each on 16 vCPUs (Intel Xeon).", "searches for saddles and their ends with a learned potential, and not DFT (66 atoms): 9 s on one shared H100.", "rev-vdW-DF2 force constants of an adsorbate by finite differences in our DFT code (66 atoms): 290 s on 16 vCPUs (AMD EPYC)."]}